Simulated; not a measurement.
{"formula": "Y6RuTe2", "space_group": "P-62m", "property": "relaxed structure and formation energy", "method": {"name": "r²SCAN+rVV10", "program": "dft"}, "notes": ["A learned potential took the relaxation's first steps, and DFT finished it. No distortion of lower symmetry was looked for, except any that an order of spins or orbitals brings, so the crystal may be unstable against one.", "The values with spin–orbit coupling rest on a further run, with no atom moved. All the others leave it out.", "The hull is built from a list of measured and predicted phases of these elements, in the same method. Most of those were relaxed by a learned potential and then loosely by DFT, which in a few left the potential's cell as it was.", "In our tests the cohesive energies of 22 transition metals missed by 0.4 eV per atom on average, and a compound carries its elements' errors in proportion.", "The states at the Fermi level are averaged over about 0.1 eV.", "A label such as Y1 counts that element's sites, in the structure's order.", "The formation energy is relative to hcp Y (ferromagnetic in r²SCAN+rVV10, unlike the real metal; the moments lower that metal by about 40 meV per Y atom), hcp Ru and trigonal Te.", "Our list of phases has no other structure of this formula, so none was compared."], "values": {"formation_energy_eV_per_atom": -0.835, "energy_above_hull_meV_per_atom": 1, "cohesive_energy_eV_per_atom": 5.03, "band_gap_eV": 0.0, "states_at_fermi_level_per_eV_per_atom": 0.8, "unenhanced_sommerfeld_coefficient_mJ_per_K2_per_mol_of_atoms": 1.88, "density_g_per_cm3": 6.16, "volume_Å3_per_atom": 26.65, "magnetic_order": "none", "formation_energy_with_spin_orbit_eV_per_atom": -0.83, "band_gap_with_spin_orbit_eV": 0.0, "states_at_fermi_level_with_spin_orbit_per_eV_per_atom": 0.8, "dimensions_of_bonding": 3, "is_polar": false, "nearest_neighbours_Å": {"Y–Ru": 2.83, "Y–Te": 3.23}, "neighbours": {"Y1": "4 Te at 3.25 Å, 1 Ru at 3.28 Å and 6 Y (4 at 3.50 and 2 at 3.64 Å)", "Y2": "2 Ru at 2.83 Å (91° apart), 2 Te at 3.23 Å and 8 Y (2 at 3.43, 4 at 3.50 and 2 at 3.64 Å)", "Ru": "9 Y (6 at 2.83 and 3 at 3.28 Å)", "Te": "9 Y (3 at 3.23 and 6 at 3.25 Å)"}, "lowest_mixture_of_other_formulas": [{"formula": "Y7Ru2Te2", "space_group": "Imm2", "share_of_atoms": 0.611, "formation_energy_eV_per_atom": -0.781, "structure_is_from": "OQMD"}, {"formula": "Y8Te3", "space_group": "C2/m", "share_of_atoms": 0.349, "formation_energy_eV_per_atom": -0.882, "structure_is_from": "the Materials Project"}, {"formula": "Y3Te2", "space_group": "Pnma", "share_of_atoms": 0.04, "formation_energy_eV_per_atom": -1.281, "structure_is_from": "Alexandria"}], "energy_above_that_mixture_meV_per_atom": 1}, "structure": {"cell": {"a": 8.286, "c": 4.035}, "sites": [["Y", "3f", 0.3954, 0, 0], ["Y", "3g", 0.7612, 0, 0.5], ["Ru", "1a", 0, 0, 0], ["Te", "2d", "1/3", "2/3", 0.5]], "relaxed_in": "r²SCAN+rVV10", "before_relaxation": {"source": "a calculated one from the Alexandria database", "space_group": "P-62m", "cell": {"a": 8.355, "c": 4.03}, "sites": [["Y", "3f", 0.3961, 0, 0], ["Y", "3g", 0.7605, 0, 0.5], ["Ru", "1a", 0, 0, 0], ["Te", "2d", "1/3", "2/3", 0.5]]}}, "notes_on_the_results": {"notes": ["Through its 4 Te, Y1 shares edges with 8 Y, and corners with 16 Y (Y–Te–Y 65 to 142°). Through its 2 Te, Y2 shares edges with 2 Y, and corners with 12 Y (Y–Te–Y 65 to 142°). That count leaves out Ru.", "The relaxed crystal is itself among the listed phases, one built by analogy.", "No lower state came from starting with parallel or opposed spins."], "on_the_method": {"known_error": "On compounds with a large volume per atom in our tests, it missed measured formation enthalpies by 0.06 eV per atom and volumes by 1.7% on average. Its competing phases and elements may have used any of our builds. Put on one zero, their energies agreed within 0.13 meV per atom in nine of ten, but about one magnetic run in fifty ended in another state."}}, "run_times": {"relaxation_and_ground_state": ["The learned potential PET-MAD, first guess at the structure, which DFT may not use (9 atoms): 15 s on 4 vCPUs (AMD EPYC).", "r²SCAN+rVV10 single point, 8 runs (9 atoms): from 15 s (225 k-points, light settings) to 41 s (225 k-points, spin-polarised, light settings) on 4 vCPUs, summing to 4.0 min.", "r²SCAN+rVV10 single point, 2 runs (9 atoms, 225 k-points, spin-polarised, light settings): 16 to 18 s each on 16 vCPUs (AMD EPYC).", "r²SCAN+rVV10 relaxation (9 atoms, 225 k-points, 5 steps): 10 s on 16 vCPUs (AMD EPYC).", "r²SCAN+rVV10 single point with band energies (9 atoms, 250 k-points, bands at 98 k-points): 14 s on 16 vCPUs (AMD EPYC).", "r²SCAN+rVV10 single point with density of states (9 atoms, 112 k-points, 896-point k-mesh for the density of states): 10 s on 16 vCPUs (AMD EPYC).", "r²SCAN+rVV10+SOC single point with density of states (9 atoms, 112 k-points, 896-point k-mesh for the density of states): 37 s on 16 vCPUs (AMD EPYC).", "Together these used 45 vCPU-minutes."]}}